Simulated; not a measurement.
{"formula": "Te", "space_group": "Pnnm", "property": "optical response and colour of a metal", "method": {"name": "r²SCAN+rVV10", "program": "dft", "known_error": "In our tests on 21 metals, its reflectance near 633 nm missed the measured one by 4 percentage points in the median, but by 19 to 28 in copper, TiN and AuAl₂, and in an earlier test by 38 in VN."}, "notes": ["The spectrum is that of independent particles, without local fields or spin–orbit coupling. The free electrons' damping isn't calculated, but taken as 0.1 eV. The transitions between bands are smeared by 0.1 eV, and their lifetimes, which would smooth peaks and dips, are left out.", "Local fields would change ε most for light polarised perpendicular to its chains.", "The lowest plasmon is taken as the first energy at which ε₁ rises through zero with an ε₂ under 2, or under 5 if that zero is sharp. The strongest peak of energy loss can lie far higher."], "caution": "The crystal's structure or ground state is in some doubt; see the notes after the results.", "values": {"unscreened_plasma_energy_of_free_electrons_eV": 6.81, "least_unscreened_plasma_energy_over_polarisations_eV": 1.76, "polarisation_of_plasmon_and_onset": "along c", "lowest_plasmon_eV": 5.72, "interband_onset_eV": null, "reflectance_percent": {"450 nm": 68, "550 nm": 66, "633 nm": 64, "650 nm": 65}, "permittivity_at_633_nm": {"ε1": 0.23, "ε2": 14}, "interband_ε2": {"0.5 eV": 23, "0.75 eV": 5.5, "1 eV": 3.6, "1.25 eV": 3.3, "1.5 eV": 3.8, "2 eV": 13, "3 eV": 9.2, "5 eV": 5.1}, "colour_CIELAB": {"L*": 85, "a*": 0, "b*": -2, "C*": 2}, "sunlight_absorbed_by_an_opaque_piece_percent": 37, "daylight_through_a_10_nm_film_percent": 19, "width_of_hyperbolic_range_eV": 1.41, "absorption_of_a_small_sphere_in_water_um2_per_um3": {"400 to 700 nm": 9.7, "700 to 1350 nm": 3.0}, "mean_interband_ε2_from_800_to_2500_nm": 5.7}, "structure": {"cell": {"a": 5.277, "b": 8.11, "c": 3.095}, "sites": [["Te", "4g", 0.1991, 0.1094, 0]], "relaxed_in": "r²SCAN+rVV10", "starting_structure": "a calculated one from the Materials Project"}, "ground_state": {"method": "r²SCAN+rVV10", "program": "dft", "energy_above_hull_meV_per_atom": 107, "magnetic_order": "none"}, "notes_on_the_results": {"notes": ["A reflectance is a flat surface's at normal incidence, and the colour is that of its mirror reflection in daylight. They and ε are means over polarisations. The film is free-standing, and the sunlight is AM1.5G. The sphere is far smaller than the wavelength, and a value for a range is a mean over photon energy.", "The crystal is so anisotropic that the film is calculated from the whole tensor of ε, and not from its mean. The film's value is the daylight that passes through flat grains which are much wider than the wavelength, averaged over all their orientations, for unpolarised light that falls face on. A single crystal 10 nm thick would pass 13 to 25%, depending on its orientation. A film whose grains are far smaller than its thickness would pass 20%, by Bruggeman's effective medium. We haven't tested either model of the grains against a measured film, and grains of a size between them can give a value outside both.", "The free electrons' plasma energy is 6.81 eV (4.7 along a, 1.8 along b and 10.7 along c). The plasmon is given for light polarised along c, where the crystal conducts best. With the transitions between bands, the lowest plasmon lies at 5.72 eV, where that polarisation's ε₁ rises through zero and ε₂, with the free electrons' part, is 1.0. By axis, the lowest plasmons are: 1.06 eV along a, 3.44 eV (a zero at 0.54 eV is too damped) along b and 5.72 eV along c.", "Up to 8 eV, the mean ε₂ of the transitions between bands has local peaks of 20 at 2.4 eV, 6.1 at 3.8 eV, 6.2 at 5.2 eV and 5.5 at 7.1 eV. For light polarised along c, the ε₂ of the transitions between bands is already over 1 at 0.3 eV, the lowest energy that is looked at, so no onset is given. But it falls under 1 higher up. Counting only energies below 5 eV, it stays there longest from 4.77 eV, and that stretch ends at 5.73 eV. A clear window, in which it stays under 1 just above the plasmon, is looked for only where the plasmon lies under 5 eV.", "At 633 nm, by axis, ε is 10 + 21i along a, 19 + 16i along b and −29 + 3.3i along c. Depending on the polarisation, it reflects 50% along a, 47% along b and 96% along c, a contrast of 49 points.", "Between 0.5 and 5 eV, a small sphere of it in water absorbs with its most prominent peak at 4.87 eV, where its cross-section for each volume is 250 μm² per μm³ and ε is −3.4 + 0.77i for the polarisation that absorbs most. The sphere's plasmon needs ε₁ near −3.5 and a small ε₂.", "From 0.61 eV to 2.02 eV the crystal is hyperbolic: ε₁ is negative for one polarisation and positive for another, and in both larger in size than ε₂. The loss matters least at 1.48 eV, where ε is 14 + 6.8i along a, 17 + 3.0i along b and −55 + 5.7i along c. Its lower end is set by the positive ε₁, and just beyond it ε is 3.3 + 3.5i along b. Its upper end is set by the positive ε₁, and just beyond it ε is 18 + 18i along b.", "The remaining notes are on the crystal's structure and ground state.", "The crystal's relaxation began in space group P2_12_12 with 4 atoms in the primitive cell, and ended within 0.03 Å of the higher symmetry of space group Pnnm.", "The crystal lies 107 meV per atom above another structure of this formula, a measured one (COD 9008580) in space group P3_221."]}, "run_times": {"this_property": ["r²SCAN+rVV10 single point with independent-particle optics (4 atoms, 432 k-points, 216-point k-mesh for the optics, 70 bands, k·p interpolation between the k-points): 89 s on 4 vCPUs (Intel Xeon)."]}}